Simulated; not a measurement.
{"formula": "ScMgAuSn", "space_group": "Pmmm", "property": "Mössbauer parameters", "of": {"nucleus": "119Sn"}, "method": {"name": "r²SCAN", "program": "dft", "known_error": "In our tests its isomer shifts missed 27 measured ones by 0.12 mm/s on average, and its splittings were typically a quarter off, and too large for tin(II)."}, "notes": ["The parameters are for atoms at rest. Velocities are for the γ ray of 23.87 keV. The splitting has the sign of eQVzz, for the excited level's tabulated quadrupole moment Q of −132 mb (Stone, IAEA, INDC(NDS)-0833, 2021).", "The isomer shift is against CaSnO₃ or SnO₂, from the density at the nucleus by a straight line that is fitted to the measured shifts of 27 sites. How well it ranks similar crystals hasn't been tested.", "Spin–orbit coupling is left out, which can move the gradients at and beside Au and Sn. In our tests it moved some heavy elements' by next to nothing, and Bi's in Bi₂Se₃ by over half.", "Where the asymmetry is near 1, the signs and Vzz's axis say little."], "structure": {"cell": {"a": 4.054, "b": 4.357, "c": 4.552}, "sites": [["Sc", "1a", 0, 0, 0], ["Mg", "1g", 0, 0.5, 0.5], ["Au", "1d", 0.5, 0, 0.5], ["Sn", "1f", 0.5, 0.5, 0]], "relaxed_in": "r²SCAN", "starting_structure": "a calculated one from the Alexandria database"}, "values": {"sites": {"Sn": {"isomer_shift_mm_per_s": 1.94, "quadrupole_splitting_mm_per_s": -1.87, "Vzz_1e21_V_per_m2": 20.3, "asymmetry": 0.85, "Vzz_axis": "along c"}}}, "ground_state": {"method": "r²SCAN", "program": "dft", "energy_above_hull_meV_per_atom": 100, "magnetic_order": "none"}, "notes_on_the_results": {"notes": ["By Löwdin's projections, Sn's valence shell holds 1.57 s and 3.56 p electrons, of which the p orbital along the axis of Vzz holds 1.11 electrons, and the two across it 1.23 each on average. These counts move charge from anions to cations, so they compare only between sites with like neighbours, and to about 0.03 electron. In our tests an imbalance of under 0.2 electron followed the gradient poorly. In a few test crystals an s electron was worth about +3.6 mm/s of shift, and a p electron −0.4."]}, "run_times": {"this_property": ["r²SCAN single point with electric field gradients, 2 runs (4 atoms): 14 s (4,732 k-points) and 21 s (12,240 k-points) on 16 vCPUs (AMD EPYC).", "r²SCAN single point (4 atoms, 2,640 k-points): 34 s on 4 vCPUs (AMD EPYC).", "Together these used 12 vCPU-minutes."]}}